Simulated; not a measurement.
{"property": "hyperfine couplings of a paramagnetic defect, as ESR and ENDOR would see them", "host": "α-quartz SiO₂", "formula": "SiO2", "defect": "C on a site of O next to P on a site of Si", "symbol": "C_O–P_Si", "charge": 0, "spin_S": "1/2", "method": "Every coupling is calculated by DFT, and not measured, in the plane-wave PAW program VASP 6.6.1 (a patched build), with the tensors as in Szász, Hornos, Marsman and Gali (Phys. Rev. B 88, 075202). Each is under its method's name: the screened hybrid HSE06; DD-PBE0, an unscreened hybrid with a share of 1/ε∞ = 0.417 of exact exchange (with ε∞ from r²SCAN in our DFT code); the meta-GGA r²SCAN; or the GGA PBEsol. With less exact exchange a trapped carrier tends to spread further. The cell has 144 sites, on r²SCAN's lattice from our DFT code, with the Γ point alone, a cutoff of 400 eV and the PAW files C, O, P_GW and Si_GW. The starting structure and the spin came from an earlier search over sites, shapes and spins, in r²SCAN and HSE06 in our DFT code. HSE06 relaxed it at that spin, aiming at forces under 0.05 eV/Å. Each method was then made self-consistent at that one structure and spin, from HSE06's orbitals. The contact term includes VASP's perturbative term for the core's polarisation at C and O, which VASP finds with a GGA's potential in every method. It leaves out the frozen core's polarisation at P and Si. The calculation is scalar-relativistic, with no spin–orbit coupling, and so has no g shift and no orbital term. It has no vibrations either. Nuclear spins, moments and abundances are from EasySpin's table, after Stone (IAEA INDC(NDS)-0658 and 0650).", "lab_check": "For nuclei other than transition-metal guests' own, the method passed its check against 73 measured couplings of 45 centres: HSE06's median error in a coupling's size was 7%, with 65 within 30%. DD-PBE0's was 7%, r²SCAN's 10% and PBEsol's 19%. HSE06's median error in 16 measured quadrupole couplings' sizes was 8%, and 58 of 71 centres had the point group of their source's model. Signs weren't checked, and many of the measured values were read from abstracts or from others' tables. Another 8 measured centres have no finished calculation.", "known_error": "In tests in HSE06 on a few centres, the largest coupling of the atom with the most spin changed by up to 7% in a cell twice as large (5 centres, in SiC, AlN, Si₃N₄ and HfO₂), by up to 3% with a higher cutoff and finer grids (9 centres), and by under 1% when relaxed further (10). In the first two of those tests, weaker couplings changed by up to 11% and 6%. All of those were at the Γ point. For five more centres in smaller cells of InGaZnO₄, In₂O₃ and ZnO, three of them at a mean-value point, the higher cutoff and finer grids changed none by over 4%. In narrower gaps the spin reaches further, and the errors are larger: for Se⁺ in Si, in PBEsol, 512 sites on a mesh changed the nearest Si's coupling by about 20%, and a weaker one by over a factor of two. Each PAW file was tested on a few small radicals or free ions, against all-electron X2C in PySCF in the same functional, with the coupling's operator by our own code. Each isotope below has VASP's error in a for the worst test with s-like spin, and for the worst with pure p or d spin, whose a comes from polarisation alone, where there was such a test. Those errors are percentages of the all-electron HSE06 value, and a positive one lies on the side away from zero. With p or d spin, much of r²SCAN's and PBEsol's difference from HSE06 in a is this error in the core's treatment, so b and the atoms' spins compare the functionals more fairly. The field gradients weren't tested in that way. Quadrupole couplings of B, Zn, Ga, Ge and In may be somewhat off. Searching 61 defects again, with three times the random moves, found a lower state at 7 of their 183 stable charges (4%).", "definitions": "Couplings are for H = S·A·I, with the state's whole spin S, and include the sign of the isotope's magnetic moment. The isotropic part a is the contact term. The axial part b is half of the dipolar principal value of largest size, so an axial tensor has a + 2b along its axis and a − b across it. At g = 2, 28.0 MHz splits a line by 1 mT. Vzz is the electric field gradient's principal value of largest size, and η is |Vxx − Vyy|/|Vzz|. In the methods other than HSE06, b and Vzz are from the principal values whose axes lie nearest to HSE06's. An atom's spin is the net spin, in electrons, of all the space that is nearer to it than to any other atom, so a vacancy's is shared among its neighbours. The parts by angular momentum are those within its PAW sphere, which misses much of a diffuse orbital and can take in some of a neighbour's. Places are in Å from the defect's middle. They and the axes are in the Cartesian frame of the primitive cell below. A small v is a vacancy.", "structure_in_HSE06": {"in_words": "One P lies on a 4-fold site of Si, with 3 O at 1.57 to 1.58 Å and 1 C at 1.64 Å. One C lies on a 2-fold site of O, with 1 P at 1.64 Å and 1 Si at 1.77 Å. Those two atoms are 1.64 Å apart.", "atoms_as_element_x_y_z_spin": ["P -0.49 0.24 -0.61 0.06", "C 0.49 -0.24 0.61 0.79", "O 0.33 0.82 -1.81 0.04", "O -1.48 1.36 -0.11 0.03", "O -1.49 -0.75 -1.34 0.00", "Si 0.99 -1.82 1.21 0.02"]}, "spin_on_all_atoms_by_element": {"HSE06": {"C": 0.79, "O": 0.13, "P": 0.06, "Si": 0.02}, "DD-PBE0": {"C": 0.8, "O": 0.12, "P": 0.06, "Si": 0.02}, "r²SCAN": {"C": 0.78, "O": 0.14, "P": 0.06, "Si": 0.02}, "PBEsol": {"C": 0.75, "O": 0.16, "P": 0.06, "Si": 0.03}}, "isotopes": {"¹³C": {"I": "1/2", "γ/2π_MHz/T": 10.708, "natural_abundance_percent": 1.07, "tests_on_radicals": {"with s-like spin": {"all_electron_a_in_HSE06_MHz": 288, "VASP's_error_percent": {"HSE06": 1, "r²SCAN": 9, "PBEsol": 5}}, "with pure p spin": {"all_electron_a_in_HSE06_MHz": 83.2, "VASP's_error_percent": {"HSE06": 5, "r²SCAN": 40, "PBEsol": 19}}, "VASP's_error_in_b_in_HSE06_percent": 3}}, "³¹P": {"I": "1/2", "γ/2π_MHz/T": 17.251, "natural_abundance_percent": 100.0, "tests_on_radicals": {"with s-like spin": {"all_electron_a_in_HSE06_MHz": 1159, "VASP's_error_percent": {"HSE06": 2, "r²SCAN": -4, "PBEsol": 3}}, "with pure p spin": {"all_electron_a_in_HSE06_MHz": 131, "VASP's_error_percent": {"HSE06": 14, "r²SCAN": -21, "PBEsol": 31}}, "VASP's_error_in_b_in_HSE06_percent": -1}}, "²⁹Si": {"I": "1/2", "γ/2π_MHz/T": -8.465, "natural_abundance_percent": 4.6832, "tests_on_radicals": {"with s-like spin": {"all_electron_a_in_HSE06_MHz": -416, "VASP's_error_percent": {"HSE06": 1, "r²SCAN": -5, "PBEsol": 2}}, "with pure p spin": {"all_electron_a_in_HSE06_MHz": -145, "VASP's_error_percent": {"HSE06": 3, "r²SCAN": -15, "PBEsol": 8}}, "VASP's_error_in_b_in_HSE06_percent": -1}}, "¹⁷O": {"I": "5/2", "γ/2π_MHz/T": -5.774, "Q_barn": -0.0256, "natural_abundance_percent": 0.038, "tests_on_radicals": {"with s-like spin": {"all_electron_a_in_HSE06_MHz": -275, "VASP's_error_percent": {"HSE06": 3, "r²SCAN": 15, "PBEsol": 6}}, "with pure p spin": {"all_electron_a_in_HSE06_MHz": -58.8, "VASP's_error_percent": {"HSE06": 5, "r²SCAN": 69, "PBEsol": 19}}, "VASP's_error_in_b_in_HSE06_percent": 2}}}, "about_the_shells": "No symmetry was imposed on the runs. The approximate point group has those of the crystal's operations that keep the nearby atoms within 0.07 Å (0.2 Å in a flexible network, if its bonds match), and the main spins and their couplings within 15%, in HSE06 or on a mesh if one was run. Spins and tensors are averaged over it, since the supercell and its k-point often have less symmetry than the defect. Where they split like nuclei by more than that, the group found is too low. A shell is the nuclei of one element that lie about as far from the defect's middle and whose principal values match within about 5% of the largest, by symmetry or by chance. Its values are their mean, and its place, neighbours and axis are those of one of them. Only the defect's own atoms, those with the most spin and the most strongly coupled are given, and none that lies nearly as close to the defect's image in the next cell. The values are for one frozen structure, whose spin can be gathered on fewer atoms than ESR finds. A real centre that hops or tunnels between like distortions shows their average, and one on another of the host's sites may differ.", "approximate_point_group": "C1", "shells": [{"nucleus": "¹³C", "count": 1, "role": "the defect's own and the one with the most spin in HSE06", "place_Å": "0.49 -0.24 0.61", "neighbours": "1 P at 1.64 Å and 1 Si at 1.77 Å", "spin_on_each_atom": {"HSE06": 0.786, "DD-PBE0": 0.801, "r²SCAN": 0.783, "PBEsol": 0.752}, "spin_in_its_sphere_in_HSE06": {"s": 0.021, "p": 0.366}, "isotropic_a_MHz": {"HSE06": 58.1, "DD-PBE0": 63.9, "r²SCAN": 115, "PBEsol": 49.3}, "core's_part_of_a_in_HSE06_MHz": -73.7, "axial_b_MHz": {"HSE06": 65.7, "DD-PBE0": 65.9, "r²SCAN": 66.9, "PBEsol": 62.6}, "principal_values_in_HSE06_MHz": [190, -8.62, -6.59], "axis_of_b_in_HSE06": "0.78 0.02 -0.63"}, {"nucleus": "³¹P", "count": 1, "role": "the defect's own", "place_Å": "-0.49 0.24 -0.61", "from_the_nearest_atom_with_the_most_spin_Å": 1.64, "neighbours": "3 O at 1.57 to 1.58 Å and 1 C at 1.64 Å", "spin_on_each_atom": {"HSE06": 0.059, "DD-PBE0": 0.058, "r²SCAN": 0.055, "PBEsol": 0.06}, "spin_in_its_sphere_in_HSE06": {"s": -0.005, "p": 0.007, "d": 0.033}, "isotropic_a_MHz": {"HSE06": -110, "DD-PBE0": -121, "r²SCAN": -105, "PBEsol": -102}, "axial_b_MHz": {"HSE06": 14.5, "DD-PBE0": 14.2, "r²SCAN": 14.6, "PBEsol": 14.9}, "principal_values_in_HSE06_MHz": [-128, -121, -81.0], "axis_of_b_in_HSE06": "0.77 0.09 -0.63"}, {"nucleus": "²⁹Si", "count": 1, "place_Å": "0.99 -1.82 1.21", "from_the_nearest_atom_with_the_most_spin_Å": 1.77, "neighbours": "3 O at 1.62 to 1.63 Å and 1 C at 1.77 Å", "spin_on_each_atom": {"HSE06": 0.022, "DD-PBE0": 0.021, "r²SCAN": 0.017, "PBEsol": 0.024}, "spin_in_its_sphere_in_HSE06": {"s": -0.005, "p": -0.003, "d": 0.01}, "isotropic_a_MHz": {"HSE06": 46.5, "DD-PBE0": 50.5, "r²SCAN": 50.6, "PBEsol": 40.3}, "axial_b_MHz": {"HSE06": -2.12, "DD-PBE0": -2.16, "r²SCAN": -2.18, "PBEsol": -2.03}, "principal_values_in_HSE06_MHz": [49.4, 47.9, 42.3], "axis_of_b_in_HSE06": "0.78 0.06 -0.62"}, {"nucleus": "¹⁷O", "count": 1, "place_Å": "0.33 0.82 -1.81", "from_the_nearest_atom_with_the_most_spin_Å": 2.65, "neighbours": "1 P at 1.57 Å and 1 Si at 1.64 Å", "spin_on_each_atom": {"HSE06": 0.037, "DD-PBE0": 0.034, "r²SCAN": 0.04, "PBEsol": 0.044}, "spin_in_its_sphere_in_HSE06": {"s": 0.003, "p": 0.026}, "isotropic_a_MHz": {"HSE06": -27.4, "DD-PBE0": -28.2, "r²SCAN": -29.6, "PBEsol": -25.7}, "core's_part_of_a_in_HSE06_MHz": 4.29, "axial_b_MHz": {"HSE06": -6.18, "DD-PBE0": -5.79, "r²SCAN": -6.84, "PBEsol": -7.11}, "principal_values_in_HSE06_MHz": [-39.8, -21.4, -21.0], "axis_of_b_in_HSE06": "0.46 -0.44 0.77", "quadrupole_coupling_eQVzz/h_MHz": {"HSE06": -7.24, "DD-PBE0": -7.39, "r²SCAN": -7.01, "PBEsol": -6.81}, "η_in_HSE06": 0.26}, {"nucleus": "¹⁷O", "count": 1, "place_Å": "-1.48 1.36 -0.11", "from_the_nearest_atom_with_the_most_spin_Å": 2.64, "neighbours": "1 P at 1.58 Å and 1 Si at 1.65 Å", "spin_on_each_atom": {"HSE06": 0.029, "DD-PBE0": 0.026, "r²SCAN": 0.031, "PBEsol": 0.035}, "spin_in_its_sphere_in_HSE06": {"s": 0.001, "p": 0.022}, "isotropic_a_MHz": {"HSE06": -7.14, "DD-PBE0": -8.09, "r²SCAN": -7.99, "PBEsol": -5.38}, "core's_part_of_a_in_HSE06_MHz": 3.97, "axial_b_MHz": {"HSE06": -5.52, "DD-PBE0": -5.18, "r²SCAN": -6.15, "PBEsol": -6.26}, "principal_values_in_HSE06_MHz": [-18.2, -1.96, -1.27], "axis_of_b_in_HSE06": "-0.28 0.75 -0.60", "quadrupole_coupling_eQVzz/h_MHz": {"HSE06": -6.99, "DD-PBE0": -7.14, "r²SCAN": -6.75, "PBEsol": -6.59}, "η_in_HSE06": 0.15}, {"nucleus": "¹⁷O", "count": 1, "place_Å": "-0.01 -2.35 2.39", "from_the_nearest_atom_with_the_most_spin_Å": 2.81, "neighbours": "2 Si at 1.61 to 1.63 Å", "spin_on_each_atom": {"HSE06": 0.024, "DD-PBE0": 0.022, "r²SCAN": 0.027, "PBEsol": 0.03}, "spin_in_its_sphere_in_HSE06": {"s": 0.001, "p": 0.019}, "isotropic_a_MHz": {"HSE06": -4.56, "DD-PBE0": -5.42, "r²SCAN": -5.36, "PBEsol": -3.0}, "core's_part_of_a_in_HSE06_MHz": 3.27, "axial_b_MHz": {"HSE06": -4.26, "DD-PBE0": -3.94, "r²SCAN": -4.84, "PBEsol": -5.07}, "principal_values_in_HSE06_MHz": [-13.1, -0.34, -0.25], "axis_of_b_in_HSE06": "-0.12 0.86 -0.49", "quadrupole_coupling_eQVzz/h_MHz": {"HSE06": -5.2, "DD-PBE0": -5.3, "r²SCAN": -4.93, "PBEsol": -4.89}, "η_in_HSE06": 0.29}, {"nucleus": "¹⁷O", "count": 1, "place_Å": "1.03 -2.98 0.06", "from_the_nearest_atom_with_the_most_spin_Å": 2.85, "neighbours": "2 Si at 1.60 to 1.63 Å", "spin_on_each_atom": {"HSE06": 0.009, "DD-PBE0": 0.008, "r²SCAN": 0.01, "PBEsol": 0.011}, "spin_in_its_sphere_in_HSE06": {"p": 0.006}, "isotropic_a_MHz": {"HSE06": -1.13, "DD-PBE0": -1.22, "r²SCAN": -1.64, "PBEsol": -0.42}, "core's_part_of_a_in_HSE06_MHz": 1.07, "axial_b_MHz": {"HSE06": -1.52, "DD-PBE0": -1.38, "r²SCAN": -1.82, "PBEsol": -1.88}, "principal_values_in_HSE06_MHz": [-4.17, 0.57, 0.21], "axis_of_b_in_HSE06": "0.31 0.91 -0.28", "quadrupole_coupling_eQVzz/h_MHz": {"HSE06": -5.25, "DD-PBE0": -5.35, "r²SCAN": -4.98, "PBEsol": -4.95}, "η_in_HSE06": 0.17}, {"nucleus": "¹⁷O", "count": 1, "place_Å": "2.49 -1.72 1.84", "from_the_nearest_atom_with_the_most_spin_Å": 2.77, "neighbours": "2 Si at 1.60 to 1.62 Å", "spin_on_each_atom": {"HSE06": 0.004, "DD-PBE0": 0.004, "r²SCAN": 0.004, "PBEsol": 0.006}, "spin_in_its_sphere_in_HSE06": {"p": 0.003}, "isotropic_a_MHz": {"HSE06": -2.22, "DD-PBE0": -1.88, "r²SCAN": -1.88, "PBEsol": -2.71}, "core's_part_of_a_in_HSE06_MHz": 0.4, "axial_b_MHz": {"HSE06": -0.95, "DD-PBE0": -0.88, "r²SCAN": -1.09, "PBEsol": -1.11}, "principal_values_in_HSE06_MHz": [-4.11, -1.46, -1.08], "axis_of_b_in_HSE06": "0.09 -0.53 0.85", "quadrupole_coupling_eQVzz/h_MHz": {"HSE06": -5.3, "DD-PBE0": -5.39, "r²SCAN": -5.04, "PBEsol": -5.0}, "η_in_HSE06": 0.24}], "agreement_between_methods": {"about": "Each is against HSE06. The overlap is 1 − Σ|s − s′|/Σ(|s| + |s′|) over all atoms, and is 1 where their spins are the same. The counts and the mean are over the shells above that have a principal value of 5 MHz or more in HSE06, and the mean is of the changes' sizes, in the principal value whose axis lies nearest to that of HSE06's largest.", "DD-PBE0": {"overlap_of_the_atoms'_spins": 0.99, "shells_with_the_same_sign_of_a": "6 of 6", "same_strongest_shell": true, "mean_change_in_the_largest_principal_value_percent": 4}, "r²SCAN": {"overlap_of_the_atoms'_spins": 0.99, "shells_with_the_same_sign_of_a": "6 of 6", "same_strongest_shell": true, "mean_change_in_the_largest_principal_value_percent": 13}, "PBEsol": {"overlap_of_the_atoms'_spins": 0.97, "shells_with_the_same_sign_of_a": "6 of 6", "same_strongest_shell": true, "mean_change_in_the_largest_principal_value_percent": 5}}, "host_crystal": {"space_group": "P3_221", "primitive_cell_Å": ["4.9192 0.0000 0.0000", "-2.4596 4.2602 0.0000", "0.0000 0.0000 5.4160"], "supercell_matrix": [[-2, 1, 0], [-2, -3, 0], [2, 1, 2]], "nearest_image_Å": 13}, "run_times": ["a rough start in PBEsol or PBEsol+U, an HSE06 relaxation, and the couplings in HSE06 and then in the three other methods, in VASP (144 atoms): 7,275 s on 16 vCPUs (AMD EPYC)."]}